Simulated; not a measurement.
{"formula": "Zr2RuPdBi2", "space_group": "I-42d", "property": "electronic permittivity and Born charges", "method": {"name": "HSE06 perturbation theory, with the ions held, on the structure from r²SCAN", "program": "dft", "known_error": "In our tests of HSE06 on 19 crystals without moments, the electronic permittivity was typically 2% from the measured one, and at worst 35% too low."}, "notes": ["The structure's stability wasn't tested in HSE06.", "The values leave out spin–orbit coupling."], "caution": "Some of these results are doubtful; see the notes after them.", "values": {"electronic_permittivity": null, "refractive_index": null, "principal_refractive_indices": null, "birefringence": null, "reflectance_below_the_gap": null, "electronic_polarisability_Å3_per_formula_unit": null, "electronic_permittivity_tensor": null, "born_charges_e": null}, "structure": {"cell": {"a": 6.45, "c": 12.856}, "sites": [["Zr", "8d", 0.2405, 0.25, 0.125], ["Ru", "4a", 0, 0, 0], ["Pd", "4b", 0, 0, 0.5], ["Bi", "8d", 0.7521, 0.25, 0.125]], "relaxed_in": "r²SCAN", "starting_structure": "a calculated one from the Open Quantum Materials Database"}, "ground_state": {"method": "r²SCAN", "program": "dft", "energy_above_hull_meV_per_atom": 0, "magnetic_order": "none"}, "notes_on_the_results": {"notes": ["Those differ slightly, which adds to the error of any difference between the runs, and can by itself fail a check.", "The numbers that follow are only as calculated, and are too unsure to count as results. The response to a field didn't converge with the k-points of our usual mesh, and no finer one was run.", "Electronic permittivity ε∞, with the ions held: 16.64 in the plane of a and b and 16.89 along c, with a mean of 16.72. Well below the gap and above the vibrations, the mean gives a refractive index of 4.089, and the birefringence is 0.031, with the higher index for a field along c.", "Born charges in e, as means over directions: Zr +3.27 (principal values +2.67, +3.11 and +4.03), Ru −6.57, Pd −3.09, Bi +1.56.", "Where the gap without exact exchange is narrow or closed, as it is here, HSE06's electronic permittivity can be far off.", "The remaining notes are on the crystal's structure and ground state.", "Spin–orbit coupling narrows the gap in r²SCAN little, if at all. In our tests on such compounds of Pb, Bi or Po, that gap was typically 20 to 30% narrower than HSE06's, which may itself be too wide."]}, "run_times": {"this_property": ["HSE06 single point (12 atoms, 32 k-points): 24 s on 16 vCPUs (AMD EPYC).", "HSE06 DFPT permittivity and Born charges with their ground state (12 atoms, 32 k-points): 19 min on 32 vCPUs (Intel Xeon).", "r²SCAN DFPT permittivity and Born charges with their ground state (12 atoms, 32 k-points): 5.7 min on 4 vCPUs (Intel Xeon).", "r²SCAN DFPT permittivity and Born charges with their ground state (12 atoms, 5×5×5 k-mesh, further k-points of its own for the field's response): 67 s on 16 vCPUs (AMD EPYC).", "Together these used 11 vCPU-hours."]}}